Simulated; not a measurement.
{"formula": "FeRhIr2", "space_group": "P4/mmm", "property": "electric field gradients and quadrupole couplings", "method": {"name": "r²SCAN", "program": "dft", "known_error": "These runs use the DFT code's usual PAW data, as the ground state did."}, "notes": ["The gradients are for atoms at rest. Vzz is the tensor's principal value of largest size. A coupling is the size of eQVzz/h, for the isotope's tabulated quadrupole moment Q (Stone, IAEA, INDC(NDS)-0833, 2021).", "Spin–orbit coupling is left out, which can move the gradients at and beside Ir. In our tests it moved some heavy elements' by next to nothing, and Bi's in Bi₂Se₃ by over half.", "The gradients are those of the magnetic state, whose order, uneven filling of the orbitals or slight distortion can give a site a gradient or an asymmetry that the structure's symmetry forbids. Where it makes a site's atoms differ, the largest is given. An NQR line leaves out the hyperfine field of that order, which would split it.", "The remaining notes are on the crystal's structure and ground state.", "r²SCAN puts the magnetic metals Cr, Fe and Co too low in energy beside many of their compounds, so one that has been made can seem unstable, most of all where that element is among its competing phases.", "r²SCAN can give a metal moments that are too large, or that the real one lacks, and can choose the wrong order."], "caution": "Some of these results are doubtful; see the notes after them.", "structure": {"cell": {"a": 2.712, "c": 7.381}, "sites": [["Fe", "1a", 0, 0, 0], ["Rh", "1b", 0, 0, 0.5], ["Ir", "2h", 0.5, 0.5, 0.2402]], "relaxed_in": "r²SCAN", "starting_structure": "a calculated one from the Alexandria database"}, "values": {"sites": {"Fe": {"Vzz_1e21_V_per_m2": -1.82, "asymmetry": 0.0}, "Rh": {"Vzz_1e21_V_per_m2": -1.26, "asymmetry": 0.0}, "Ir": {"Vzz_1e21_V_per_m2": 4.95, "asymmetry": 0.0, "Vzz_axis": "along c", "isotope": "191Ir", "quadrupole_coupling_size_MHz": 97.7, "highest_NQR_line_MHz": 48.9}}}, "ground_state": {"method": "r²SCAN", "program": "dft", "energy_above_hull_meV_per_atom": 53, "magnetic_order": "antiferromagnetic"}, "notes_on_the_results": {"notes": ["By Löwdin's projections in the DFT code, Ir's d orbitals hold 7.96 electrons, and dxy + dx²−y² − (dxz + dyz)/2 − dz² is −0.07, with z along the axis of Vzz. These counts move charge from anions to cations, so they compare only between sites with like neighbours, and to about 0.03 electron. A positive imbalance makes Vzz more positive, but uneven p orbitals, which aren't counted, often outweigh it.", "The gradient at Ir is less sure than the known error says.", "At Fe and Rh, a coarser mesh of k-points may change the gradient by up to a quarter, or by 0.04 × 10²¹ V/m² where it is small."]}, "run_times": {"this_property": ["r²SCAN single point with electric field gradients (8 atoms, 3,584 k-points, spin-polarised): 42 s on 16 vCPUs (Intel Xeon).", "r²SCAN single point with electric field gradients on a coarser k-mesh as a check (8 atoms, 1,690 k-points, spin-polarised): 2.3 min on 4 vCPUs (Intel Xeon).", "r²SCAN single point (8 atoms, 810 k-points, spin-polarised): 56 s on 4 vCPUs (Intel Xeon).", "Together these used 24 vCPU-minutes."]}}